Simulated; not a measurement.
{"formula": "SnNb2O6", "space_group": "C2/c", "property": "point defect", "of": {"defect": "interstitial Nb"}, "method": {"name": "HSE06 supercell at one k-point, with the atoms held where r²SCAN left them after a search in PBEsol, and corrected for its size", "program": "VASP 6.6.1, with our DFT code for the band gap and the permittivities, and pydefect 0.10.1 for the correction", "known_error": "This sort of defect wasn't checked systematically, but donors' levels deeper than 0.1 eV were 0.3 eV from measured ones on average, and anion vacancies' 0.5 eV."}, "notes": ["Charges from +5 to −1 were calculated, in a supercell of 72 atoms whose images lie 10.4 Å apart. There, at one mean-value k-point, away from Γ, VASP relaxed 15 defect structures with PBEsol, and then, with r²SCAN, the best at each charge that the defect held. A relaxation stops, often at its first step in the second functional, once it is predicted to gain under 4 meV more in the first or 8 meV in the second, and that gain is counted. One that runs out of steps may have up to 50 meV left. The size correction (after Kumagai and Oba) uses a static permittivity of 20 to over 200 by axis.", "VASP then ran HSE06 on seven of the defect's structures and on the perfect cell, with the atoms held. Those are the states that were stable in r²SCAN or might become so, and the hybrid hasn't tested any other charge. The valence-band top is the perfect cell's highest level, moved by r²SCAN's step from its k-point to the true top, and the gap of 2.5 eV is HSE06's by our DFT code. These values leave out spin–orbit coupling, which hardly changes the ground state's gap.", "Each charge's spin was chosen in PBEsol, at a k-point that splits degenerate levels, so a higher one may be the true one. Only its likeliest places were calculated, so a lower one may have been missed. Only the nearest neighbours are listed, so longer bonds may be left out.", "The remaining notes are on the crystal's structure and ground state.", "The gap in r²SCAN is typically 20 to 30% too narrow, by our tests."], "caution": "Some of these results are doubtful; see the notes after them.", "structure": {"cell": {"a": 17.168, "b": 4.892, "c": 5.586, "beta": 91.4}, "sites": [["Sn", "4e", 0, 0.2273, 0.25], ["Nb", "8f", 0.1699, 0.2407, 0.6749], ["O", "8f", 0.0729, 0.0804, 0.5931], ["O", "8f", 0.1435, 0.4605, 0.9267], ["O", "8f", 0.2192, 0.0607, 0.3508]], "relaxed_in": "r²SCAN", "starting_structure": "a measured one from the Crystallography Open Database"}, "values": {"host_band_gap_eV": 2.5, "stable_charges": null, "transition_levels": [{"charges": "+5/+3", "above_valence_band_eV": 1.44, "below_conduction_band_eV": 1.06}, {"charges": "+3/+2", "above_valence_band_eV": 1.92, "below_conduction_band_eV": 0.58}, {"charges": "+2/+1", "above_valence_band_eV": 1.97, "below_conduction_band_eV": 0.53}]}, "ground_state": {"method": "r²SCAN", "program": "our DFT code", "energy_above_hull_meV_per_atom": 0, "magnetic_order": "none"}, "notes_on_the_results": {"notes": ["A charge of −1 isn't counted, since its last carriers may belong to the host, and stay near the defect only in so small a cell. But it may be a real state of the defect.", "As the Fermi level rises through the gap, the defect's charge seems to go from +5 to +3, then +2, then +1, then −1. (+5/+3) lies 1.44 eV above the valence-band top and 1.06 eV below the conduction-band bottom. It takes more than one electron at once, but there the charge +4 lies 0.07 eV higher, so near that a negative U isn't shown. (+3/+2) lies 1.92 eV above the valence-band top and 0.58 eV below the conduction-band bottom. (+2/+1) lies 1.97 eV above the valence-band top and 0.53 eV below the conduction-band bottom. (+1/−1) isn't settled, and came out 2.37 eV above the valence-band top and 0.13 eV below the conduction-band bottom. It takes more than one electron at once, but there the charge 0 lies 0.03 eV higher, so near that a negative U isn't shown.", "Counting from the valence-band top, the study from r²SCAN's energies, in the same gap, has (+5/+3) at 1.48 eV; (+3/+2) at 1.82 eV; (+2/+1) at 2.02 eV; (+1/0) at 2.33 eV.", "At a charge of +3, it has 4 O at 1.86 to 2.11 Å, and one Sn atom has moved 1.0 Å away from it. At a charge of +2, with one unpaired electron and 67% of the atoms' spin on two Nb, it has 4 O at 1.88 to 2.11 Å, and one Sn atom has moved 1.0 Å away from it. At a charge of +1, it has 5 O at 2.04 to 2.19 Å, and one Sn atom has moved 0.9 Å away from it. At a charge of +5, it has 4 O at 1.86 to 2.03 Å, and 2 Sn atoms have moved 0.9 to 1.0 Å away from it. At a charge of −1, it has 6 O at 2.12 to 2.20 Å.", "Where Nb has a partly filled d or f shell, its levels are less sure, since its structures and spins are r²SCAN's, and a hybrid too can misplace such a shell. At a charge of +5 the correction for the cell's size is 1.1 eV. It takes the charge as a point, and hasn't been tested here at so high a charge, so what rests on that state is less sure than usual.", "The charge +2 is stable by only 0.03 eV, which is within this method's error, so it may not be stable at all. In such a compound of Nb, HSE06's gap may be too wide as well as too narrow, and the levels' depths err with it."]}, "run_times": {"this_property": ["Our DFT code, r²SCAN single point (18 atoms, 36 k-points): 10 s on 4 vCPUs (Intel Xeon Platinum 8488C).", "Our DFT code, HSE06 single point with band energies (18 atoms, 36 k-points, bands at 3 k-points): 58 s on 16 vCPUs (AMD EPYC).", "Our DFT code, r²SCAN single point with band energies (18 atoms, 100 k-points, bands at 4 k-points): 18 s on 4 vCPUs (AMD EPYC 9R45).", "Our DFT code, r²SCAN DFPT Γ-point phonons, permittivity and Born charges with their ground state (18 atoms, 72 k-points, 72-point k-mesh for the density and further k-points of its own for the field's response): 53 s on 16 vCPUs (Intel Xeon).", "Our DFT code, r²SCAN DFPT Γ-point phonons with their ground state (18 atoms, 270 k-points): 3.0 min on 16 vCPUs (Intel Xeon).", "pydefect, finite-size charge corrections, 25 runs: 2 to 4 s each on 4 vCPUs, summing to 63 s.", "Its runs, timed or not, include those on the perfect crystal, and the semilocal search for the defect's structures."]}}